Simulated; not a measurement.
{"formula": "TlNiUS3", "space_group": "Cmcm", "property": "orbital make-up of the electronic states", "method": {"name": "r²SCAN, with Löwdin's projections of the states", "program": "our DFT code", "known_error": "In our tests on 61 crystals, our DFT code and VASP agreed within 0.05 eV on a centre and 1 point on a share nine times in ten, but another choice of orbitals often changes a share by 10 to 60% of itself, and typically moves a centre by 0.1 eV, or by 0.3 for an early metal's d and 0.7 for a metal's p."}, "notes": ["Our DFT code projects the states on free atoms' orbitals, made orthogonal by Löwdin's method, and our own script averages over energy, so counts and shares are approximate.", "A shell's centre is the mean energy of the middle 80% of its filled states, over all its element's atoms, and its marks are the means around their 10% and 90% points. Its count includes its share of the bonds, so a formally empty shell has one too.", "Energies are from the Fermi level, and states are counted down to −12 eV, or −17 for Tl 6s, Tl 6p, U 6d and S 3p. A shell may have gaps between its marks, so its centre is a mean and needn't be a level. Weight in a distant band can pull a mark far out, and the centre too.", "In reality the 5f states of U are much changed by spin–orbit coupling and by correlation, which are left out, so their figures are only a rough guide.", "Densities of states are of both spins, and are converged to about 5%, except beside narrow peaks and in dips. Those at the Fermi level are averaged over about 0.1 eV, so beside a steep edge they take in its tail.", "The rest of the states lies in shells that aren't named, such as most elements' outer s, or in no orbital, as between the atoms. Most metals' empty p shells aren't projected on, so their neighbours' counts and shares take in part of that weight.", "The d shell of U is wide enough to take in part of the neighbours' states, so its weight in the filled states and at the Fermi level can be too high.", "These states are calculated without spin–orbit coupling, which would split Tl 6p.", "The remaining notes are on the crystal's structure and ground state.", "A partly filled 5f shell has several states in r²SCAN, and a calculation can end in one that is up to 0.1 eV per atom above the lowest, with another gap and another ranking of the magnetic orders.", "The ground state's moments on uranium are the spins alone, without the orbital moments that spin–orbit coupling brings. The real moments on uranium, and their order, may be quite different, or they may vanish.", "r²SCAN puts the filled 5f levels of uranium too high and the empty ones too low, which can close a gap, and then makes its magnetic order unreliable.", "Without a U, r²SCAN can turn an insulating sulfide or selenide with moments into a metal, as r²SCAN did GaV₄S₈ in our tests, though most such metals had no gap in HSE06 either.", "r²SCAN can give a metal moments that are too large, or that the real one lacks, and can choose the wrong order."], "caution": "The crystal's structure or ground state is in some doubt; see the notes after the results.", "structure": {"cell": {"a": 3.88, "b": 14.087, "c": 10.229}, "sites": [["Tl", "4c", 0, 0.2541, 0.25], ["Ni", "4c", 0, 0.5319, 0.25], ["U", "4a", 0, 0, 0], ["S", "4c", 0, 0.9458, 0.25], ["S", "8f", 0, 0.3773, 0.5673]], "relaxed_in": "r²SCAN", "starting_structure": "a calculated one from the Open Quantum Materials Database"}, "values": {"filled_shells": {"Tl 6s": {"electrons_per_atom": 1.9, "centre_eV": -5.11, "lower_mark_eV": -6.7, "upper_mark_eV": -2.6}, "Tl 6p": {"electrons_per_atom": 0.8, "centre_eV": null, "lower_mark_eV": null, "upper_mark_eV": -1.6}, "Ni 3d": {"electrons_per_atom": 8.7, "centre_eV": -1.77, "lower_mark_eV": -4.0, "upper_mark_eV": -0.6}, "U 6d": {"electrons_per_atom": 2.6, "centre_eV": null, "lower_mark_eV": null, "upper_mark_eV": -1.3}, "U 5f": {"electrons_per_atom": 2.9, "centre_eV": -0.99, "lower_mark_eV": -3.4, "upper_mark_eV": -0.2}, "S 3p": {"electrons_per_atom": 4.4, "centre_eV": -3.7, "lower_mark_eV": -5.5, "upper_mark_eV": -1.7}}, "states_at_the_fermi_level_per_eV_per_atom": 0.27, "mean_states_per_eV_per_atom_in_ranges_from_the_fermi_level": {"−1.5 to 0 eV": 0.93, "−0.3 to 0 eV": 0.45, "0 to 0.3 eV": 0.3, "0 to 1.5 eV": 0.71}, "shares_at_the_fermi_level_percent": {"U 5f": 57, "Ni 3d": 24, "S 3p": 11, "U 6d": 5, "Tl 6p": 1, "the rest": 2}, "states_at_the_fermi_level_per_eV_per_atom_of_its_element": {"Tl 6s": 0.001, "Tl 6p": 0.018, "Ni 3d": 0.39, "U 6d": 0.073, "U 5f": 0.91, "S 3p": 0.057}}, "ground_state": {"method": "r²SCAN", "program": "our DFT code", "energy_above_hull_meV_per_atom": 0, "magnetic_order": "ferrimagnetic", "kind_of_order_is_decided_in_this_method": false}, "notes_on_the_results": {"notes": ["Part of Tl 6p lies far down, among the s bands, which pull its lower mark down to −13.2 eV, and can pull its centre too, which comes out at −5.21 eV, so neither is given as a value.", "Part of U 6d lies far down, among the s bands, which pull its lower mark down to −13.4 eV, and can pull its centre too, which comes out at −5.15 eV, so neither is given as a value.", "Within 1.5 eV of the Fermi level the density of states, per eV and atom and averaged over about 0.1 eV, is highest (1.76) at the upper end of that range. Within 1.5 eV of the Fermi level it is lowest (0.27) at the Fermi level.", "The remaining notes are on the crystal's structure and ground state.", "The magnetic order is undecided, since the lowest states are too close to rank with confidence."]}, "run_times": {"this_property": ["Our DFT code, r²SCAN single point with density of states (12 atoms, 400 k-points, 2,268-point k-mesh for the density of states, spin-polarised): 3.3 min on 16 vCPUs (Intel Xeon)."]}}